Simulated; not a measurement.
{"formula": "AgCrSnS3", "space_group": "Cmcm", "property": "Mössbauer parameters", "of": {"nucleus": "119Sn"}, "method": {"name": "r²SCAN", "program": "dft", "known_error": "In our tests its isomer shifts missed 27 measured ones by 0.12 mm/s on average, and its splittings were typically a quarter off, and too large for tin(II)."}, "notes": ["The parameters are for atoms at rest. Velocities are for the γ ray of 23.87 keV. The splitting has the sign of eQVzz, for the excited level's tabulated quadrupole moment Q of −132 mb (Stone, IAEA, INDC(NDS)-0833, 2021).", "The hyperfine field rests on the calculated magnetic order, leaves out its orbital and dipolar parts, and isn't given as a value. At Sb in Pd₂MnSb it was 15% too large (Phys. Rev. C 13, OSTI 7362589).", "The isomer shift is against CaSnO₃ or SnO₂, from the density at the nucleus by a straight line that is fitted to the measured shifts of 27 sites. How well it ranks similar crystals hasn't been tested.", "Spin–orbit coupling is left out, which can move the gradients at and beside Sn. In our tests it moved some heavy elements' by next to nothing, and Bi's in Bi₂Se₃ by over half.", "The gradients are those of the magnetic state, whose order, uneven filling of the orbitals or slight distortion can give a site a gradient or an asymmetry that the structure's symmetry forbids.", "The remaining notes are on the crystal's structure and ground state.", "r²SCAN can choose the wrong magnetic order, or give one to a crystal that really has none."], "caution": "The crystal's structure or ground state is in some doubt; see the notes after the results.", "values": {"sites": {"Sn": {"isomer_shift_mm_per_s": 2.51, "quadrupole_splitting_mm_per_s": 1.42, "Vzz_1e21_V_per_m2": -17.1, "asymmetry": 0.0, "Vzz_axis": "along b", "contact_hyperfine_field_T": null}}}, "structure": {"cell": {"a": 3.58, "b": 14.704, "c": 9.624}, "sites": [["Ag", "4c", 0, 0.3169, 0.25], ["Cr", "4a", 0, 0, 0], ["Sn", "4c", 0, 0.6626, 0.25], ["S", "4c", 0, 0.0376, 0.25], ["S", "8f", 0, 0.3903, 0.0219]], "relaxed_in": "r²SCAN", "starting_structure": "a calculated one from the Open Quantum Materials Database"}, "ground_state": {"method": "r²SCAN", "program": "dft", "energy_above_hull_meV_per_atom": 54, "magnetic_order": "antiferromagnetic"}, "notes_on_the_results": {"notes": ["At Sn the calculation gives a contact hyperfine field of zero.", "By Löwdin's projections, Sn's valence shell holds 1.61 s and 2.03 p electrons, of which the p orbital along the axis of Vzz holds 0.84 electrons, and the two across it 0.60 each on average. These counts move charge from anions to cations, so they compare only between sites with like neighbours, and to about 0.03 electron. In our tests such counts followed large changes of a gradient, but not always those of about 10%. In a few test crystals an s electron was worth about +3.6 mm/s of shift, and a p electron −0.4.", "The remaining notes are on the crystal's structure and ground state.", "In rougher runs, whose k-points may differ, another magnetic order lies only 3.5 meV per Cr above the one that is given, and has a gap in r²SCAN that is about 0.4 eV narrower.", "Without a U, the gap in r²SCAN of a compound with moments on an open d shell can be several times too narrow."]}, "run_times": {"this_property": ["r²SCAN single point with electric field gradients (12 atoms, 192 k-points, spin-polarised): 21 s on 16 vCPUs (AMD EPYC).", "r²SCAN single point (12 atoms, 192 k-points, spin-polarised): 28 s on 16 vCPUs (AMD EPYC).", "Together these used 13 vCPU-minutes."]}}